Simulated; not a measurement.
{"series": "Wurtzites with 6 Be on cation sites and 2 anion vacancies, in a cell of 48 formula units, stress-free", "what_changes": "the host", "about": "These values are gathered from the members' own records, and the series may have further members that aren't given here. A pair of members is compared in the methods that have both. The methods disagree on it if two put it in opposite orders, each by more than any stated margin, and it's otherwise too close to tell if one is within that margin. Signs are counted likewise. A percentage is null where the mean size is within the margin. Agreement between methods doesn't show that they're right.", "quantities": [{"quantity": "the rock salt phase's energy over the wurtzite phase's, in meV per formula unit", "methods_and_checks": ["DFT, from structures that the learned potential PET-MAD proposed. Each semilocal functional has its own relaxations, and any other method is a single point on those of r²SCAN+rVV10. Rock salt's cations are always quasi-random. The nearest checks against measurements follow, for r²SCAN+rVV10. The dopant's share past which rock salt is lower than wurtzite, against where it first appears in films: 33% off on 4 values (mark 25%). This missed our marks. It's 49% against 35 to 40% in AlScN, 37% against 58% in ZnMgO, and 19% against 30% in AlCrN."], "members": [{"member": "AlN", "r²SCAN+rVV10": 325.6, "r²SCAN": 363.7, "PBEsol": 235.7, "LDA": 223.6, "HSE06": 320.7}, {"member": "GaN", "note": "Its own record lists a doubt. In r²SCAN, the rock salt phase distorted past our own limit of 0.40 Å rms. In PBEsol, the rock salt phase distorted past our own limit of 0.40 Å rms.", "r²SCAN+rVV10": 797.9, "LDA": 773.2, "HSE06": 849.3}, {"member": "Al0.75Sc0.25N", "note": "The wurtzite phase isn't kept in r²SCAN.", "r²SCAN+rVV10": 123.8, "PBEsol": 55.2, "LDA": 35.8, "HSE06": 129.6}, {"member": "Al0.67Sc0.33N", "r²SCAN+rVV10": 81.8, "r²SCAN": 118.1, "PBEsol": 21.1, "LDA": 1.0, "HSE06": 90.9}], "agreement": {"margin": 2.0, "all methods": {"on_each_member's_sign": {"agree": 3, "disagree": 0, "too_close_to_tell": 1}, "on_each_pair's_order": {"agree": 6, "disagree": 0}}, "LDA against r²SCAN+rVV10": {"on_each_member's_sign": {"agree": 3, "disagree": 0, "too_close_to_tell": 1}, "on_each_pair's_order": {"agree": 6, "disagree": 0}, "mean_difference": -73.9, "mean_absolute_difference_as_percent_of_the_mean_size": 22.2, "mean_absolute_difference_in_changes_between_members_as_percent_of_their_mean_size": 10.2}, "HSE06 against r²SCAN+rVV10": {"on_each_member's_sign": {"agree": 4, "disagree": 0}, "on_each_pair's_order": {"agree": 6, "disagree": 0}, "mean_difference": 15.3, "mean_absolute_difference_as_percent_of_the_mean_size": 5.4, "mean_absolute_difference_in_changes_between_members_as_percent_of_their_mean_size": 7.3}, "PBEsol against r²SCAN+rVV10": {"on_each_member's_sign": {"agree": 3, "disagree": 0}, "on_each_pair's_order": {"agree": 3, "disagree": 0}, "mean_difference": -73.1, "mean_absolute_difference_as_percent_of_the_mean_size": 41.3, "mean_absolute_difference_in_changes_between_members_as_percent_of_their_mean_size": 12.0}, "r²SCAN against r²SCAN+rVV10": {"on_each_member's_sign": {"agree": 2, "disagree": 0}, "on_each_pair's_order": {"agree": 1, "disagree": 0}, "mean_difference": 37.2, "mean_absolute_difference_as_percent_of_the_mean_size": 18.3, "mean_absolute_difference_in_changes_between_members_as_percent_of_their_mean_size": 0.7}}}, {"quantity": "the wurtzite phase's gap, in eV", "methods_and_checks": ["DFT, from structures that the learned potential PET-MAD proposed. Each semilocal functional has its own relaxations, and any other method is a single point on those of r²SCAN+rVV10. The gap counts a defect's level. The nearest checks against measurements follow. The HSE06 gap, against AlScN, AlBN, AlYN and ZnMgO films: 12% off on 13 values (mark 10%); the changes are 39% off; 7 of 8 go the right way. This missed our marks."], "members": [{"member": "AlN", "r²SCAN+rVV10": 2.43, "r²SCAN": 2.55, "PBEsol": 2.08, "LDA": 2.09, "HSE06": 3.28}, {"member": "GaN", "r²SCAN+rVV10": 1.46, "r²SCAN": 1.56, "PBEsol": 1.22, "LDA": 1.23, "HSE06": 2.32}, {"member": "Al0.75Sc0.25N", "note": "The wurtzite phase isn't kept in r²SCAN.", "r²SCAN+rVV10": 2.49, "PBEsol": 2.18, "LDA": 2.16, "HSE06": 3.33}, {"member": "Al0.67Sc0.33N", "r²SCAN+rVV10": 1.78, "r²SCAN": 1.85, "PBEsol": 1.42, "LDA": 1.39, "HSE06": 2.48}], "agreement": {"margin": 0.03, "all methods": {"on_each_member's_sign": {"agree": 4, "disagree": 0}, "on_each_pair's_order": {"agree": 6, "disagree": 0}}, "PBEsol against r²SCAN+rVV10": {"on_each_member's_sign": {"agree": 4, "disagree": 0}, "on_each_pair's_order": {"agree": 6, "disagree": 0}, "mean_difference": -0.315, "mean_absolute_difference_as_percent_of_the_mean_size": 15.4, "mean_absolute_difference_in_changes_between_members_as_percent_of_their_mean_size": 10.7}, "LDA against r²SCAN+rVV10": {"on_each_member's_sign": {"agree": 4, "disagree": 0}, "on_each_pair's_order": {"agree": 6, "disagree": 0}, "mean_difference": -0.323, "mean_absolute_difference_as_percent_of_the_mean_size": 15.8, "mean_absolute_difference_in_changes_between_members_as_percent_of_their_mean_size": 13.1}, "HSE06 against r²SCAN+rVV10": {"on_each_member's_sign": {"agree": 4, "disagree": 0}, "on_each_pair's_order": {"agree": 6, "disagree": 0}, "mean_difference": 0.812, "mean_absolute_difference_as_percent_of_the_mean_size": 39.8, "mean_absolute_difference_in_changes_between_members_as_percent_of_their_mean_size": 13.1}, "r²SCAN against r²SCAN+rVV10": {"on_each_member's_sign": {"agree": 3, "disagree": 0}, "on_each_pair's_order": {"agree": 3, "disagree": 0}, "mean_difference": 0.0967, "mean_absolute_difference_as_percent_of_the_mean_size": 5.1, "mean_absolute_difference_in_changes_between_members_as_percent_of_their_mean_size": 5.2}}}, {"quantity": "the barrier to uniform reversal by the layered hexagonal structure, in meV per formula unit", "methods_and_checks": ["DFT, from structures that the learned potential PET-MAD proposed. Each semilocal functional has its own relaxations, and any other method is a single point on those of r²SCAN+rVV10. A barrier is its top over the starting state, so it leaves out the larger climb from any lower structure on the way. Barriers have no measured values. The nearest checks against measurements follow, for r²SCAN+rVV10. The steepest slope of a uniform reversal's energy against its polarisation, in stress-free cells, against alloy films' coercive fields: 4.0 times as large on 9 values (mark 50%). This missed our marks. In clamped AlScN it's 6 times. Films switch by nuclei and moving walls. That slope's relative changes, against those of coercive fields: the changes are 39% off; 12 of 14 go the right way. This met our marks."], "members": [{"member": "AlN", "note": "No value, as the reversed state had 1 of its 24 columns turn back."}, {"member": "GaN", "r²SCAN+rVV10": 448.3, "r²SCAN": 452.8, "PBEsol": 428.0, "LDA": 444.4, "HSE06": 450.4}, {"member": "Al0.75Sc0.25N", "note": "No value, as the reversed state had 3 of its 24 columns turn back."}, {"member": "Al0.67Sc0.33N", "r²SCAN+rVV10": 116.6, "r²SCAN": 124.8, "PBEsol": 84.5, "LDA": 80.1, "HSE06": 118.6}], "agreement": {"margin": 2.0, "all methods": {"on_each_member's_sign": {"agree": 2, "disagree": 0}, "on_each_pair's_order": {"agree": 1, "disagree": 0}}, "r²SCAN against r²SCAN+rVV10": {"on_each_member's_sign": {"agree": 2, "disagree": 0}, "on_each_pair's_order": {"agree": 1, "disagree": 0}, "mean_difference": 6.35, "mean_absolute_difference_as_percent_of_the_mean_size": 2.2, "mean_absolute_difference_in_changes_between_members_as_percent_of_their_mean_size": 1.1}, "PBEsol against r²SCAN+rVV10": {"on_each_member's_sign": {"agree": 2, "disagree": 0}, "on_each_pair's_order": {"agree": 1, "disagree": 0}, "mean_difference": -26.2, "mean_absolute_difference_as_percent_of_the_mean_size": 9.3, "mean_absolute_difference_in_changes_between_members_as_percent_of_their_mean_size": 3.6}, "LDA against r²SCAN+rVV10": {"on_each_member's_sign": {"agree": 2, "disagree": 0}, "on_each_pair's_order": {"agree": 1, "disagree": 0}, "mean_difference": -20.2, "mean_absolute_difference_as_percent_of_the_mean_size": 7.2, "mean_absolute_difference_in_changes_between_members_as_percent_of_their_mean_size": 9.8}, "HSE06 against r²SCAN+rVV10": {"on_each_member's_sign": {"agree": 2, "disagree": 0}, "on_each_pair's_order": {"agree": 1, "disagree": 0}, "mean_difference": 2.05, "mean_absolute_difference_as_percent_of_the_mean_size": 0.7, "mean_absolute_difference_in_changes_between_members_as_percent_of_their_mean_size": 0.0}}}, {"quantity": "the barrier on the lowest free path found, in meV per formula unit", "methods_and_checks": ["DFT, from structures that the learned potential PET-MAD proposed. Each semilocal functional has its own relaxations, and any other method is a single point on those of r²SCAN+rVV10. A barrier is its top over the starting state, so it leaves out the larger climb from any lower structure on the way. On a free path the rows of atoms needn't reverse in step, so its barrier depends on the cell's size. The main method is r²SCAN+rVV10. The other methods have only the saddle that is highest in the main one. Barriers have no measured values. The nearest checks against measurements follow, for r²SCAN+rVV10. The steepest slope of a uniform reversal's energy against its polarisation, in stress-free cells, against alloy films' coercive fields: 4.0 times as large on 9 values (mark 50%). This missed our marks. In clamped AlScN it's 6 times. Films switch by nuclei and moving walls. That slope's relative changes, against those of coercive fields: the changes are 39% off; 12 of 14 go the right way. This met our marks."], "members": [{"member": "AlN", "note": "No value, for a reason that its own record gives."}, {"member": "GaN", "r²SCAN+rVV10": 98.6, "r²SCAN": 93.8, "PBEsol": 93.5, "LDA": 99.8, "HSE06": 91.1}, {"member": "Al0.75Sc0.25N", "note": "No value, for a reason that its own record gives."}, {"member": "Al0.67Sc0.33N", "r²SCAN+rVV10": 43.9, "r²SCAN": 43.0, "PBEsol": 41.0, "LDA": 41.3, "HSE06": 42.8}], "agreement": {"margin": 2.0, "all methods": {"on_each_member's_sign": {"agree": 2, "disagree": 0}, "on_each_pair's_order": {"agree": 1, "disagree": 0}}, "r²SCAN against r²SCAN+rVV10": {"on_each_member's_sign": {"agree": 2, "disagree": 0}, "on_each_pair's_order": {"agree": 1, "disagree": 0}, "mean_difference": -2.85, "mean_absolute_difference_as_percent_of_the_mean_size": 4.0, "mean_absolute_difference_in_changes_between_members_as_percent_of_their_mean_size": 7.1}, "PBEsol against r²SCAN+rVV10": {"on_each_member's_sign": {"agree": 2, "disagree": 0}, "on_each_pair's_order": {"agree": 1, "disagree": 0}, "mean_difference": -4.0, "mean_absolute_difference_as_percent_of_the_mean_size": 5.6, "mean_absolute_difference_in_changes_between_members_as_percent_of_their_mean_size": 4.0}, "LDA against r²SCAN+rVV10": {"on_each_member's_sign": {"agree": 2, "disagree": 0}, "on_each_pair's_order": {"agree": 1, "disagree": 0}, "mean_difference": -0.7, "mean_absolute_difference_as_percent_of_the_mean_size": 2.7, "mean_absolute_difference_in_changes_between_members_as_percent_of_their_mean_size": 6.9}, "HSE06 against r²SCAN+rVV10": {"on_each_member's_sign": {"agree": 2, "disagree": 0}, "on_each_pair's_order": {"agree": 1, "disagree": 0}, "mean_difference": -4.3, "mean_absolute_difference_as_percent_of_the_mean_size": 6.0, "mean_absolute_difference_in_changes_between_members_as_percent_of_their_mean_size": 11.7}}}, {"quantity": "the polarisation that reverses by the layered hexagonal structure, in μC/cm²", "methods_and_checks": ["DFT, from structures that the learned potential PET-MAD proposed. Each semilocal functional has its own relaxations, and any other method is a single point on those of r²SCAN+rVV10. The nearest checks against measurements follow, for r²SCAN+rVV10. The polarisation, against the remanent one of AlScN, AlBN, AlYN, AlGdN, GaScN and ZnMgO films: 7% off on 15 values (mark 10%); the changes are 37% off; 6 of 6 go the right way. This met our marks."], "members": [{"member": "AlN", "note": "No value, as the reversed state had 1 of its 24 columns turn back."}, {"member": "GaN", "r²SCAN+rVV10": 129.2, "r²SCAN": 128.5, "PBEsol": 128.8, "LDA": 131.5}, {"member": "Al0.75Sc0.25N", "note": "No value, as the reversed state had 3 of its 24 columns turn back."}, {"member": "Al0.67Sc0.33N", "r²SCAN+rVV10": 95.2, "r²SCAN": 96.1, "PBEsol": 92.3, "LDA": 91.8}], "agreement": {"margin": 0.3, "all methods": {"on_each_member's_sign": {"agree": 2, "disagree": 0}, "on_each_pair's_order": {"agree": 1, "disagree": 0}}, "r²SCAN against r²SCAN+rVV10": {"on_each_member's_sign": {"agree": 2, "disagree": 0}, "on_each_pair's_order": {"agree": 1, "disagree": 0}, "mean_difference": 0.1, "mean_absolute_difference_as_percent_of_the_mean_size": 0.7, "mean_absolute_difference_in_changes_between_members_as_percent_of_their_mean_size": 4.7}, "PBEsol against r²SCAN+rVV10": {"on_each_member's_sign": {"agree": 2, "disagree": 0}, "on_each_pair's_order": {"agree": 1, "disagree": 0}, "mean_difference": -1.65, "mean_absolute_difference_as_percent_of_the_mean_size": 1.5, "mean_absolute_difference_in_changes_between_members_as_percent_of_their_mean_size": 7.4}, "LDA against r²SCAN+rVV10": {"on_each_member's_sign": {"agree": 2, "disagree": 0}, "on_each_pair's_order": {"agree": 1, "disagree": 0}, "mean_difference": -0.55, "mean_absolute_difference_as_percent_of_the_mean_size": 2.5, "mean_absolute_difference_in_changes_between_members_as_percent_of_their_mean_size": 16.8}}}]}